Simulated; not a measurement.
{"material": "Ir(111) on LiNbO₃(11−20) (lithium niobate structure)", "family": "metal films on oxides and halides", "design": {"metal": "Ir(111)", "substrate": "LiNbO3(11-20)"}, "interface": "Ir(111) on LiNbO₃(11−20) (lithium niobate structure)", "metal_structure": "fcc", "model": "A clean film on a clean face, at 0 K. It is strained to a common cell with at least six of its atoms to a layer, and never to a smaller one or a multiple of that, even where the two lattices match, so it usually meets the face at many different sites. The work of adhesion is the work to part them, or twice the metal's surface energy if that is less. The contact angle follows from it by the Young–Dupré equation.", "method": "r²SCAN+rVV10 with PAW at 450 eV, in the DFT code. The learned potential PET-MAD searched for the face's reconstruction and the film's placing, and DFT relaxed the lowest that it found, with the ceramic's lower half held and the film's outer layers rigid. There is no dipole correction. Each material's crystal and surface energy, and an insulator's band edges, were calculated once beforehand, and aren't among this design's timed runs.", "check_against_measurements": {"summary": "The work of adhesion was compared with published wetting, mostly read at second hand (Harding 1970, Ogino 1973, Li 1992, Gladkikh 2015, and others). Nearly all is of liquid drops, whose works were divided by 0.78, the median ratio of the liquids' measured tensions to the calculated surface energies. On 46 pairs, changes were 0.73 J/m² off, against 0.84 for predicting none, but changes of substrate alone were no better than predicting none, and Fe, Co and Ni on silica came out about 1 J/m² too low. So the least change is supported only for a change of metal. A single contact angle, fitted to all pairs, does better, at 0.60. Pairs that reacted in the laboratory were left out, though some are allowed here, such as Ti on MgO. The angle was not scored, and the height and the barrier are unchecked. Three pairs that were found later, on Y₂O₃ and BaTiO₃, were missed by 0.4 to 0.6 J/m², and leave those figures nearly as they are. Only 16 of the listed crystals were compared, so the rest are unchecked, as are films of Sb, Bi and compounds.", "properties": {"work of adhesion": {"bar": "missed, with an error in a change of 0.73 J/m² where at most 0.45 was allowed, and 73% of signs right where 80% were needed", "least_change_taken_as_resolved": "0.8 J/m²"}}, "failed": {"a work of adhesion's change between two substrates": "an error in a change of 0.68 J/m², against a bar of 0.45 and 0.60 for predicting no change"}}, "known_limit": "The work to part is the strained film's, while the metal's surface energy is the unstrained one. The contact angle, the cap on the work of adhesion and any interface energy therefore mix the two, and may be biased where the strain changes the film's area by over 5%, as it does in this cell. The size of that bias wasn't calculated.", "warnings": ["There is no Hubbard U, and no spin unless the metal is a magnet, so electrons that pass to the oxide's cations are poorly described."], "work_of_adhesion_J_per_m2": 1.34, "work_to_part_J_per_m2": 1.34, "work_to_part_before_sides_relax_J_per_m2": 2.27, "work_to_part_by_PET_MAD_J_per_m2": 0.88, "given_back_as_sides_relax_J_per_m2": {"film": 0.09, "ceramic": 0.84}, "contact_angle_degrees": 123, "metal_surface_energy_J_per_m2": 2.91, "ceramic_surface_energy_mean_of_both_faces_J_per_m2": 1.41, "first_layer_above_highest_ceramic_atom_angstrom": 1.74, "first_layer_to_nearest_ceramic_atom": {"Ir–O": {"least_angstrom": 2.02, "mean_angstrom": 2.56, "film_atoms": 18, "film_atoms_near_the_least": 10, "near_means_within_angstrom": 0.35}, "Ir–Li": {"least_angstrom": 2.82, "mean_angstrom": 3.33, "film_atoms": 18, "film_atoms_near_the_least": 5, "near_means_within_angstrom": 0.35}, "Ir–Nb": {"least_angstrom": 2.5, "mean_angstrom": 3.29, "film_atoms": 18, "film_atoms_near_the_least": 3, "near_means_within_angstrom": 0.35}}, "in_the_top_angstrom_of_a_cell_of_the_bare_face": "3 O, 2 Li and 2 Nb", "area_angstrom2": 122.6, "film_principal_strains": [0.0651, 0.0049], "angle_as_laid_between_film_shortest_in_plane_bond_and_face_shortest_repeat_degrees": 0.0, "k_mesh": [5, 1, 1], "electron_barrier_with_HSE06_edges_eV": 1.41, "ceramic_HSE06_gap_on_its_mesh_eV": 5.07, "barrier_range_over_the_middle_atoms_eV": 1.4, "barrier_definition": "The bulk's HSE06 conduction edge, lined up on the electrostatic potential at the slab's middle atoms, less the slab's r²SCAN+rVV10 Fermi level. The range is the span of those atoms' line-ups. That span is between single sites of a thin, relaxed slab, and isn't the mean's error. In 173 test designs the innermost atoms alone moved the mean by at most about 0.25 eV.", "bulk_HSE06_and_r2SCAN_edges_seconds_on_16_CPUs": 8, "crystals": ["LiNbO₃ is indexed in R3c, with a = 5.114 Å, c = 13.845 Å, as DFT relaxed it. It started from the Crystallography Open Database's entry 2101175, which PET-MAD relaxed first."], "structure_relaxed_by_PET_MAD": {"cell_angstrom": [[0.515, 5.455, 0.0], [-22.485, 0.0, 0.0], [0.0, 0.0, 28.924]], "elements": ["O", "O", "O", "O", "O", "O", "O", "O", "O", "Li", "Li", "Li", "Li", "Li", "Li", "Nb", "Nb", "Nb", "Nb", "Nb", "Nb", "O", "O", "O", "O", "O", "O", "O", "O", "O", "O", "O", "O", "O", "O", "O", "O", "O", "O", "Li", "Li", "Li", "Li", "Li", "Li", "Nb", "Nb", "Nb", "Nb", "Nb", "Nb", "O", "O", "O", "O", "O", "O", "O", "O", "O", "O", "O", "O", "O", "O", "O", "O", "O", "O", "Li", "Li", "Li", "Li", "Li", "Li", "Nb", "Nb", "Nb", "Nb", "Nb", "Nb", "O", "O", "O", "O", "O", "O", "O", "O", "O", "O", "O", "O", "O", "O", "O", "O", "O", "O", "Li", "Li", "Li", "Li", "Li", "Li", "Nb", "Nb", "Nb", "Nb", "Nb", "Nb", "O", "O", "O", "O", "O", "O", "O", "O", "O", "Ir", "Ir", "Ir", "Ir", "Ir", "Ir", "Ir", "Ir", "Ir", "Ir", "Ir", "Ir", "Ir", "Ir", "Ir", "Ir", "Ir", "Ir", "Ir", "Ir", "Ir", "Ir", "Ir", "Ir", "Ir", "Ir", "Ir", "Ir", "Ir", "Ir", "Ir", "Ir", "Ir", "Ir", "Ir", "Ir", "Ir", "Ir", "Ir", "Ir", "Ir", "Ir", "Ir", "Ir", "Ir", "Ir", "Ir", "Ir", "Ir", "Ir", "Ir", "Ir", "Ir", "Ir", "Ir", "Ir", "Ir", "Ir", "Ir", "Ir", "Ir", "Ir", "Ir", "Ir", "Ir", "Ir", "Ir", "Ir", "Ir", "Ir", "Ir", "Ir"], "positions_angstrom": [[-4.633, 1.416, 5.5], [-12.128, 1.416, 5.5], [-19.623, 1.416, 5.5], [-1.121, 5.094, 5.59], [-8.616, 5.094, 5.59], [-16.111, 5.094, 5.59], [-6.816, 3.083, 5.725], [-14.311, 3.083, 5.725], [-21.806, 3.083, 5.725], [-7.357, 0.466, 6.167], [-14.852, 0.466, 6.167], [-22.347, 0.466, 6.167], [-3.502, 0.106, 6.216], [-10.997, 0.106, 6.216], [-18.492, 0.106, 6.216], [-1.088, 3.549, 6.498], [-8.583, 3.549, 6.498], [-16.078, 3.549, 6.498], [-5.017, 2.871, 6.416], [-12.512, 2.871, 6.416], [-20.007, 2.871, 6.416], [-3.074, 3.46, 6.51], [-10.569, 3.46, 6.51], [-18.064, 3.46, 6.51], [-5.31, 4.953, 7.259], [-12.805, 4.953, 7.259], [-20.3, 4.953, 7.259], [-0.881, 1.581, 7.388], [-8.376, 1.581, 7.388], [-15.871, 1.581, 7.388], [-0.586, 4.25, 8.132], [-8.082, 4.25, 8.132], [-15.576, 4.25, 8.132], [-5.418, 2.232, 8.112], [-12.914, 2.232, 8.112], [-20.408, 2.232, 8.112], [-3.365, 0.577, 8.302], [-10.86, 0.577, 8.302], [-18.355, 0.577, 8.302], [-3.597, 2.664, 9.195], [-11.092, 2.664, 9.195], [-18.587, 2.664, 9.195], [-7.146, 2.773, 9.07], [-14.641, 2.773, 9.07], [-22.136, 2.773, 9.07], [-5.379, 0.254, 8.887], [-12.874, 0.254, 8.887], [-20.369, 0.254, 8.887], [-1.577, 0.672, 8.903], [-9.072, 0.672, 8.903], [-16.567, 0.672, 8.903], [-7.087, 0.601, 9.646], [-14.582, 0.601, 9.646], [-22.077, 0.601, 9.646], [-1.732, 2.273, 9.888], [-9.227, 2.273, 9.888], [-16.722, 2.273, 9.888], [-4.318, 4.294, 9.973], [-11.813, 4.294, 9.973], [-19.308, 4.294, 9.973], [-4.607, 1.573, 10.59], [-12.108, 1.558, 10.574], [-19.575, 1.595, 10.584], [-1.436, 5.031, 10.635], [-9.01, 4.998, 10.671], [-16.457, 5.027, 10.668], [-6.834, 3.351, 10.913], [-14.345, 3.3, 10.964], [-21.807, 3.32, 10.918], [-7.366, 0.047, 11.409], [-14.815, 0.166, 11.515], [-22.654, 0.207, 11.54], [-3.208, 5.456, 11.412], [-10.892, 5.424, 11.481], [-18.22, 5.507, 11.45], [-1.317, 3.32, 11.626], [-8.82, 3.358, 11.548], [-16.304, 3.375, 11.556], [-5.087, 3.042, 11.602], [-12.592, 2.986, 11.664], [-20.074, 3.1, 11.537], [-3.127, 3.404, 12.182], [-10.583, 3.239, 12.198], [-18.079, 3.406, 12.182], [-5.246, 5.045, 12.425], [-12.691, 4.919, 12.49], [-20.284, 5.12, 12.379], [-0.836, 1.74, 12.59], [-8.305, 1.458, 12.418], [-15.797, 1.592, 12.634], [-0.616, 4.486, 13.176], [-8.105, 4.166, 13.205], [-15.699, 4.271, 13.231], [-5.523, 2.3, 13.275], [-13.008, 2.141, 13.275], [-20.381, 2.451, 13.309], [-3.373, 0.753, 13.596], [-10.858, 0.548, 13.528], [-18.344, 0.749, 13.435], [-3.371, 2.779, 14.02], [-10.862, 2.559, 14.021], [-18.39, 2.96, 14.083], [-7.237, 2.821, 14.249], [-14.706, 2.84, 14.12], [-22.353, 2.883, 14.086], [-5.276, 0.307, 14.056], [-12.753, 0.12, 14.234], [-20.322, 0.49, 13.927], [-1.598, 0.584, 14.326], [-8.991, 0.542, 13.876], [-16.558, 0.576, 14.034], [-7.083, 0.487, 14.783], [-14.606, 0.246, 14.808], [-21.999, 0.871, 14.805], [-1.678, 2.481, 14.867], [-9.147, 2.133, 14.898], [-16.704, 2.249, 15.121], [-4.23, 4.2, 14.874], [-11.707, 3.936, 14.869], [-19.19, 4.499, 14.92], [-21.639, 3.981, 16.981], [-16.423, 3.746, 16.849], [-18.959, 5.127, 16.872], [-21.812, 1.246, 16.885], [-11.628, 3.541, 16.896], [-13.991, 5.083, 16.87], [-16.97, 1.021, 16.822], [-19.382, 2.414, 16.963], [-6.695, 3.171, 16.998], [-8.982, 4.724, 16.921], [-11.895, 0.792, 16.911], [-14.11, 2.34, 16.979], [-1.69, 2.778, 16.872], [-4.052, 4.322, 16.9], [-6.927, 0.438, 16.888], [-9.272, 2.001, 16.916], [-1.992, 0.029, 16.792], [-4.398, 1.595, 16.926], [-20.939, 2.568, 19.077], [-15.873, 2.32, 19.09], [-18.237, 3.787, 19.061], [-20.612, 5.312, 19.077], [-10.898, 2.084, 19.054], [-13.276, 3.618, 19.058], [-15.721, 5.054, 18.989], [-18.554, 1.046, 19.032], [-5.968, 1.708, 19.079], [-8.341, 3.231, 19.092], [-10.658, 4.791, 19.072], [-13.517, 0.848, 19.092], [-1.024, 1.367, 19.051], [-3.314, 2.926, 19.045], [-5.675, 4.459, 19.07], [-8.581, 0.512, 19.062], [-0.789, 4.095, 19.07], [-3.609, 0.193, 19.056], [-20.143, 1.194, 21.21], [-15.175, 0.891, 21.21], [-17.53, 2.406, 21.21], [-19.886, 3.922, 21.21], [-10.207, 0.588, 21.21], [-12.562, 2.103, 21.21], [-14.918, 3.619, 21.21], [-17.273, 5.134, 21.21], [-5.239, 0.285, 21.21], [-7.594, 1.8, 21.21], [-9.95, 3.316, 21.21], [-12.305, 4.831, 21.21], [-0.271, -0.018, 21.21], [-2.626, 1.497, 21.21], [-4.982, 3.012, 21.21], [-7.337, 4.528, 21.21], [-0.013, 2.71, 21.21], [-2.369, 4.225, 21.21], [-21.542, 4.023, 23.424], [-16.574, 3.72, 23.424], [-18.929, 5.235, 23.424], [-21.799, 1.295, 23.424], [-11.606, 3.417, 23.424], [-13.961, 4.932, 23.424], [-16.831, 0.992, 23.424], [-19.186, 2.508, 23.424], [-6.638, 3.114, 23.424], [-8.993, 4.629, 23.424], [-11.863, 0.689, 23.424], [-14.218, 2.204, 23.424], [-1.67, 2.81, 23.424], [-4.025, 4.326, 23.424], [-6.895, 0.386, 23.424], [-9.25, 1.901, 23.424], [-1.927, 0.083, 23.424], [-4.282, 1.598, 23.424]]}, "structure_relaxed_by_DFT": {"cell_angstrom": [[0.515, 5.455, 0.0], [-22.485, 0.0, 0.0], [0.0, 0.0, 28.924]], "elements": ["O", "O", "O", "O", "O", "O", "O", "O", "O", "Li", "Li", "Li", "Li", "Li", "Li", "Nb", "Nb", "Nb", "Nb", "Nb", "Nb", "O", "O", "O", "O", "O", "O", "O", "O", "O", "O", "O", "O", "O", "O", "O", "O", "O", "O", "Li", "Li", "Li", "Li", "Li", "Li", "Nb", "Nb", "Nb", "Nb", "Nb", "Nb", "O", "O", "O", "O", "O", "O", "O", "O", "O", "O", "O", "O", "O", "O", "O", "O", "O", "O", "Li", "Li", "Li", "Li", "Li", "Li", "Nb", "Nb", "Nb", "Nb", "Nb", "Nb", "O", "O", "O", "O", "O", "O", "O", "O", "O", "O", "O", "O", "O", "O", "O", "O", "O", "O", "Li", "Li", "Li", "Li", "Li", "Li", "Nb", "Nb", "Nb", "Nb", "Nb", "Nb", "O", "O", "O", "O", "O", "O", "O", "O", "O", "Ir", "Ir", "Ir", "Ir", "Ir", "Ir", "Ir", "Ir", "Ir", "Ir", "Ir", "Ir", "Ir", "Ir", "Ir", "Ir", "Ir", "Ir", "Ir", "Ir", "Ir", "Ir", "Ir", "Ir", "Ir", "Ir", "Ir", "Ir", "Ir", "Ir", "Ir", "Ir", "Ir", "Ir", "Ir", "Ir", "Ir", "Ir", "Ir", "Ir", "Ir", "Ir", "Ir", "Ir", "Ir", "Ir", "Ir", "Ir", "Ir", "Ir", "Ir", "Ir", "Ir", "Ir", "Ir", "Ir", "Ir", "Ir", "Ir", "Ir", "Ir", "Ir", "Ir", "Ir", "Ir", "Ir", "Ir", "Ir", "Ir", "Ir", "Ir", "Ir"], "positions_angstrom": [[-4.633, 1.416, 5.5], [-12.128, 1.416, 5.5], [-19.623, 1.416, 5.5], [-1.121, 5.094, 5.59], [-8.616, 5.094, 5.59], [-16.111, 5.094, 5.59], [-6.816, 3.083, 5.725], [-14.311, 3.083, 5.725], [-21.806, 3.083, 5.725], [-7.357, 0.466, 6.167], [-14.852, 0.466, 6.167], [-22.347, 0.466, 6.167], [-3.502, 0.106, 6.216], [-10.997, 0.106, 6.216], [-18.492, 0.106, 6.216], [-1.088, 3.549, 6.498], [-8.583, 3.549, 6.498], [-16.078, 3.549, 6.498], [-5.017, 2.871, 6.416], [-12.512, 2.871, 6.416], [-20.007, 2.871, 6.416], [-3.074, 3.46, 6.51], [-10.569, 3.46, 6.51], [-18.064, 3.46, 6.51], [-5.31, 4.953, 7.259], [-12.805, 4.953, 7.259], [-20.3, 4.953, 7.259], [-0.881, 1.581, 7.388], [-8.376, 1.581, 7.388], [-15.871, 1.581, 7.388], [-0.586, 4.25, 8.132], [-8.082, 4.25, 8.132], [-15.576, 4.25, 8.132], [-5.418, 2.232, 8.112], [-12.914, 2.232, 8.112], [-20.408, 2.232, 8.112], [-3.365, 0.577, 8.302], [-10.86, 0.577, 8.302], [-18.355, 0.577, 8.302], [-3.597, 2.664, 9.195], [-11.092, 2.664, 9.195], [-18.587, 2.664, 9.195], [-7.146, 2.773, 9.07], [-14.641, 2.773, 9.07], [-22.136, 2.773, 9.07], [-5.379, 0.254, 8.887], [-12.874, 0.254, 8.887], [-20.369, 0.254, 8.887], [-1.577, 0.672, 8.903], [-9.072, 0.672, 8.903], [-16.567, 0.672, 8.903], [-7.087, 0.601, 9.646], [-14.582, 0.601, 9.646], [-22.077, 0.601, 9.646], [-1.732, 2.273, 9.888], [-9.227, 2.273, 9.888], [-16.722, 2.273, 9.888], [-4.318, 4.294, 9.973], [-11.813, 4.294, 9.973], [-19.308, 4.294, 9.973], [-4.598, 1.58, 10.561], [-12.119, 1.565, 10.547], [-19.579, 1.591, 10.563], [-1.422, 5.041, 10.602], [-8.982, 4.981, 10.647], [-16.467, 5.033, 10.636], [-6.835, 3.308, 10.891], [-14.359, 3.285, 10.938], [-21.801, 3.336, 10.888], [-7.45, 0.085, 11.456], [-14.725, 0.25, 11.567], [-22.636, 0.198, 11.529], [-3.152, 5.526, 11.438], [-10.89, 5.459, 11.516], [-18.215, 5.521, 11.451], [-1.313, 3.329, 11.644], [-8.823, 3.336, 11.578], [-16.299, 3.388, 11.559], [-5.092, 3.062, 11.569], [-12.609, 3.008, 11.669], [-20.082, 3.102, 11.528], [-3.123, 3.417, 12.165], [-10.59, 3.216, 12.182], [-18.088, 3.412, 12.164], [-5.264, 5.057, 12.382], [-12.681, 4.872, 12.494], [-20.278, 5.117, 12.352], [-0.809, 1.74, 12.525], [-8.354, 1.472, 12.498], [-15.82, 1.623, 12.625], [-0.61, 4.48, 13.147], [-8.069, 4.199, 13.149], [-15.698, 4.296, 13.194], [-5.488, 2.316, 13.246], [-13.028, 2.075, 13.228], [-20.394, 2.452, 13.282], [-3.356, 0.736, 13.476], [-10.861, 0.496, 13.538], [-18.355, 0.744, 13.446], [-3.428, 2.766, 13.989], [-10.907, 2.508, 13.98], [-18.4, 2.951, 14.067], [-7.267, 2.756, 14.163], [-14.663, 2.905, 14.098], [-22.358, 2.883, 14.098], [-5.243, 0.332, 13.99], [-12.72, 0.121, 14.314], [-20.326, 0.491, 13.905], [-1.61, 0.59, 14.319], [-9.013, 0.514, 14.008], [-16.551, 0.596, 14.042], [-7.05, 0.57, 14.725], [-14.632, 0.251, 14.765], [-22.033, 0.887, 14.73], [-1.717, 2.483, 14.788], [-9.192, 2.243, 14.808], [-16.732, 2.305, 15.077], [-4.246, 4.221, 14.818], [-11.798, 3.846, 14.811], [-19.237, 4.48, 14.882], [-21.675, 3.987, 16.887], [-16.468, 3.759, 16.765], [-19.008, 5.153, 16.811], [-21.866, 1.258, 16.808], [-11.667, 3.531, 16.815], [-14.038, 5.081, 16.797], [-17.017, 1.059, 16.75], [-19.432, 2.428, 16.883], [-6.705, 3.185, 16.896], [-8.985, 4.731, 16.798], [-11.927, 0.813, 16.771], [-14.149, 2.343, 16.885], [-1.733, 2.777, 16.789], [-4.093, 4.322, 16.825], [-6.959, 0.456, 16.81], [-9.309, 2.011, 16.81], [-2.048, 0.018, 16.709], [-4.432, 1.605, 16.834], [-20.986, 2.564, 18.985], [-15.88, 2.324, 18.976], [-18.242, 3.785, 18.951], [-20.636, 5.306, 18.978], [-10.913, 2.079, 18.954], [-13.293, 3.606, 18.972], [-15.73, 5.061, 18.908], [-18.589, 1.042, 18.944], [-6.006, 1.706, 18.975], [-8.375, 3.235, 18.973], [-10.691, 4.776, 18.95], [-13.534, 0.834, 18.979], [-1.049, 1.378, 18.959], [-3.345, 2.922, 18.949], [-5.7, 4.464, 18.974], [-8.604, 0.522, 18.953], [-0.831, 4.089, 18.966], [-3.657, 0.186, 18.959], [-20.17, 1.19, 21.102], [-15.202, 0.887, 21.102], [-17.557, 2.402, 21.102], [-19.912, 3.917, 21.102], [-10.234, 0.584, 21.102], [-12.589, 2.099, 21.102], [-14.944, 3.614, 21.102], [-17.299, 5.129, 21.102], [-5.266, 0.281, 21.102], [-7.621, 1.796, 21.102], [-9.976, 3.311, 21.102], [-12.331, 4.826, 21.102], [-0.298, -0.022, 21.102], [-2.653, 1.493, 21.102], [-5.008, 3.008, 21.102], [-7.363, 4.523, 21.102], [-0.04, 2.705, 21.102], [-2.395, 4.22, 21.102], [-21.568, 4.018, 23.315], [-16.6, 3.715, 23.315], [-18.955, 5.23, 23.315], [-21.826, 1.291, 23.315], [-11.632, 3.412, 23.315], [-13.987, 4.927, 23.315], [-16.858, 0.988, 23.315], [-19.213, 2.503, 23.315], [-6.664, 3.109, 23.315], [-9.019, 4.624, 23.315], [-11.89, 0.685, 23.315], [-14.245, 2.2, 23.315], [-1.696, 2.806, 23.315], [-4.051, 4.321, 23.315], [-6.922, 0.382, 23.315], [-9.277, 1.897, 23.315], [-1.954, 0.079, 23.315], [-4.309, 1.594, 23.315]]}, "run_times": ["search of a film's placings with PET-MAD (192 atoms): 207 s on 16 vCPUs (AMD EPYC).", "r²SCAN+rVV10 relaxation of a slab, 5 runs (72 to 192 atoms): 65 to 820 s each on 16 vCPUs (AMD EPYC).", "r²SCAN+rVV10 levels of a slab (192 atoms): 146 s on 16 vCPUs (AMD EPYC)."]}